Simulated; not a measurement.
{"formula": "Na3Sr2PdO6", "space_group": "C2/m", "property": "electric field gradients and quadrupole couplings", "method": {"name": "r²SCAN", "program": "dft", "known_error": "In our tests on 74 crystals, none a known magnet or with a U, 83 quadrupole couplings lay typically 10% from the measured ones, but small ones can be far off, and in four salts with nearly degenerate d orbitals Fe's Mössbauer splittings were mostly 1.6 to 3 times too large."}, "notes": ["The gradients are for atoms at rest. Vzz is the tensor's principal value of largest size. A coupling is the size of eQVzz/h, for the isotope's tabulated quadrupole moment Q (Stone, IAEA, INDC(NDS)-0833, 2021). A site's number counts its element's sites in the structure's order.", "The gradients are those of the magnetic state, whose order, uneven filling of the orbitals or slight distortion can give a site a gradient or an asymmetry that the structure's symmetry forbids. Where it makes a site's atoms differ, the largest is given. An NQR line leaves out the hyperfine field of that order, which would split it.", "The remaining notes are on the crystal's structure and ground state.", "Without a U, r²SCAN can turn an insulating oxide or halide with moments into a metal.", "r²SCAN can give a metal moments that are too large, or that the real one lacks, and can choose the wrong order."], "caution": "Some of these results are doubtful; see the notes after them.", "structure": {"cell": {"a": 5.912, "b": 10.399, "c": 5.781, "beta": 109.28}, "sites": [["Na", "2a", 0, 0, 0], ["Na", "4g", 0, 0.3556, 0], ["Sr", "4h", 0, 0.1689, 0.5], ["Pd", "2d", 0, 0.5, 0.5], ["O", "4i", 0.285, 0, 0.7081], ["O", "8j", 0.2101, 0.362, 0.7222]], "relaxed_in": "r²SCAN", "starting_structure": "a calculated one from the Alexandria database"}, "values": {"sites": {"Na1": {"Vzz_1e21_V_per_m2": 2.2, "asymmetry": 0.93, "Vzz_axis": "at 87° to its shortest bond (to O)", "isotope": "23Na", "quadrupole_coupling_size_MHz": 5.53, "highest_NQR_line_MHz": 3.14}, "Na2": {"Vzz_1e21_V_per_m2": -1.72, "asymmetry": 0.19, "Vzz_axis": "towards a neighbouring O", "isotope": "23Na", "quadrupole_coupling_size_MHz": 4.33, "highest_NQR_line_MHz": 2.18}, "Sr": {"Vzz_1e21_V_per_m2": 7.11, "asymmetry": 0.44, "isotope": "87Sr", "quadrupole_coupling_size_MHz": 52.5, "highest_NQR_line_MHz": 8.61}, "Pd": {"Vzz_1e21_V_per_m2": null}, "O1": {"Vzz_1e21_V_per_m2": 12.1, "asymmetry": 0.14, "isotope": "17O", "quadrupole_coupling_size_MHz": 7.52, "highest_NQR_line_MHz": 2.25}, "O2": {"Vzz_1e21_V_per_m2": 13.2, "asymmetry": 0.1, "isotope": "17O", "quadrupole_coupling_size_MHz": 8.18, "highest_NQR_line_MHz": 2.45}}}, "ground_state": {"method": "r²SCAN", "program": "dft", "energy_above_hull_meV_per_atom": 85, "magnetic_order": "ferromagnetic"}, "notes_on_the_results": {"notes": ["In 10²¹ V/m², Vzz comes out as +2.94 (asymmetry 0.55) at Pd. That isn't given as a value, since it's what is left of large parts that cancel, on which our codes have disagreed.", "At Sr, O1 and O2, a coarser mesh of k-points may change the gradient by up to a quarter, or by 0.04 × 10²¹ V/m² where it is small.", "Where the asymmetry is near 1, Vzz's sign and axis say little.", "The remaining notes are on the crystal's structure and ground state.", "The ground state's Fermi level lies about 0.2 eV below a gap of about 1.7 eV, with 1 hole between them for every 12 atoms."]}, "run_times": {"this_property": ["r²SCAN single point with electric field gradients, 2 runs (12 atoms, spin-polarised): 51 s (576 k-points) and 92 s (11×11×11 k-mesh) on 16 vCPUs (Intel Xeon)."]}}